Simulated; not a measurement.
{"formula": "Ba3Al2N4", "space_group": "Pnna", "property": "band gap", "method": {"name": "HSE06, without phonons or spin–orbit coupling, but for the values that name the coupling", "program": "dft", "known_error": "In our tests on 150 semiconductors to which it gave 1 to 4 eV, HSE06 missed the measured gap by 0.3 eV on average, and was up to about 1 eV too narrow in ionic ones."}, "notes": ["HSE06's band edges were sought on its k-mesh, at points where the ground state's bands lie at or near their edges, and where its own levels pointed to a narrower gap. So a place that symmetry doesn't fix is usually taken from those bands, and is only rough.", "Coordinates of k are in the reciprocal axes of the conventional cell."], "structure": {"cell": {"a": 6.208, "b": 10.192, "c": 10.07}, "sites": [["Ba", "4c", 0.25, 0, 0.0925], ["Ba", "8e", 0.1174, 0.156, 0.4144], ["Al", "4c", 0.25, 0, 0.7682], ["Al", "4d", 0.6736, 0.25, 0.25], ["N", "8e", 0.0354, 0.0991, 0.6721], ["N", "8e", 0.1436, 0.6452, 0.633]], "relaxed_in": "r²SCAN", "starting_structure": "a calculated one from the Materials Project"}, "values": {"band_gap_eV": 2.59, "gap_type": "indirect", "valence_top_at": "near k = (0, 0, 0.33)", "conduction_bottom_at": "Γ", "least_direct_gap_eV": 2.69, "least_direct_gap_at": "Γ", "band_gap_with_spin_orbit_eV": 2.59}, "ground_state": {"method": "r²SCAN", "program": "dft", "energy_above_hull_meV_per_atom": 0, "band_gap_eV": 2.03, "magnetic_order": "none"}, "notes_on_the_results": {"notes": ["At their nearest, the two edges' k-points lie 0.21 Å⁻¹ apart.", "Spin–orbit coupling doesn't change the gap in r²SCAN on this structure, and so is taken not to change HSE06's."]}, "run_times": {"this_property": ["HSE06 single point with band energies (36 atoms, 16 k-points, bands at 2 k-points): 24 s on 32 vCPUs (AMD EPYC).", "r²SCAN+SOC single point with band energies (36 atoms, 16 k-points, with a search for the band edges over many further k-points): 54 s on 16 vCPUs (AMD EPYC).", "Together these used 27 vCPU-minutes.", "Of these, the runs added for a study of the band edges with spin–orbit coupling (methods run: r²SCAN+SOC) used 14 vCPU-minutes.", "A calculation may also rest on runs that weren't added for it."]}}